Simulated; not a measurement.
{"formula": "LaPt4Ge12", "space_group": "Im-3", "property": "electric field gradients and quadrupole couplings", "method": {"name": "r²SCAN", "program": "dft", "known_error": "These runs use's own PAW data, which differ from the ground state's."}, "notes": ["The gradients are for atoms at rest. Vzz is the tensor's principal value of largest size. A coupling is the size of eQVzz/h, for the isotope's tabulated quadrupole moment Q (Stone, IAEA, INDC(NDS)-0833, 2021).", "Spin–orbit coupling is left out, which can move the gradients at and beside Pt. In our tests it moved some heavy elements' by next to nothing, and Bi's in Bi₂Se₃ by over half.", "We haven't compared a gradient at Pt with measurement, so the known error doesn't cover it."], "caution": "Some of these results are doubtful; see the notes after them.", "values": {"sites": {"La": {"Vzz_1e21_V_per_m2": 0.0}, "Pt": {"Vzz_1e21_V_per_m2": 6.34, "asymmetry": 0.0, "Vzz_axis": "along ⟨111⟩"}, "Ge": {"Vzz_1e21_V_per_m2": 6.0, "asymmetry": 0.14, "isotope": "73Ge", "quadrupole_coupling_size_MHz": 28.4, "highest_NQR_line_MHz": 4.73}}}, "structure": {"cell": {"a": 8.659}, "sites": [["La", "2a", 0, 0, 0], ["Pt", "8c", 0.25, 0.25, 0.25], ["Ge", "24g", 0, 0.1508, 0.3554]], "relaxed_in": "r²SCAN", "starting_structure": "a calculated one from the Materials Project"}, "ground_state": {"method": "r²SCAN", "program": "dft", "energy_above_hull_meV_per_atom": 10, "magnetic_order": "none"}, "notes_on_the_results": {"notes": ["Among the atoms of Pt, Vzz lies along 4 different directions.", "By Löwdin's projections in the DFT code, Pt's d orbitals hold 8.91 electrons, and dxy + dx²−y² − (dxz + dyz)/2 − dz² is −0.06, with z along the axis of Vzz. These counts move charge from anions to cations, so they compare only between sites with like neighbours, and to about 0.03 electron. A positive imbalance makes Vzz more positive, but uneven p orbitals, which aren't counted, often outweigh it.", "The gradient at Pt is what is left of large parts that cancel.", "At Ge, a coarser mesh of k-points may change the gradient by up to a quarter, or by 0.04 × 10²¹ V/m² where it is small."]}, "run_times": {"this_property": ["r²SCAN single point with electric field gradients (17 atoms, 9×9×9 k-mesh): 89 s on 4 vCPUs (Intel Xeon).", "r²SCAN single point with electric field gradients on a coarser k-mesh as a check (17 atoms, 256 k-points): 32 s on 4 vCPUs (Intel Xeon).", "r²SCAN single point (17 atoms, 256 k-points): 30 s on 4 vCPUs (AMD EPYC).", "Together these used 10 vCPU-minutes."]}}